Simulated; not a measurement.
{"title": "The residual resistivity of W (bcc) with Ti on sites of W, 3.0 for each 100 of all its sites", "composition, at.%": {"W": 97.0, "Ti": 3.0}, "the perfect crystal": "W (bcc), Im-3m (229)", "series": ["The residual resistivity of W (bcc) with Ti on sites of W", "The residual resistivity of W (bcc) with defects, about 3 for each 100 of all the crystal's sites", "The residual resistivity of metals with Ti on sites of the host, about 3 for each 100 of all the crystal's sites"], "method": "The Kubo–Greenwood formula, summed by our own script on the levels and velocities of plane-wave PAW DFT in VASP 6.6.1, in r²SCAN, PBEsol and LDA, all on structures that PBEsol relaxed at 400 eV on 2×2×2 k-points. Each method has one self-consistent run on each cell, on 8 other inequivalent k-points, at 400 eV, with a Gaussian smearing of 0.1 eV and the PBE PAW datasets Ti_pv and W. The runs have no spin, and no moments were tried. A periodic cell conducts perfectly by itself, so each one's conductivity, as a mean over directions, was summed with an added scattering rate η of 0.1 to 0.5 eV (a Lorentzian's half width), and fitted to 1/(ρ + aη) + cη. The result is the cells' mean ρ, and the extrapolation is our own. The atoms are at rest, so it leaves out phonons, as well as grain boundaries, surfaces, spin–orbit coupling and localisation beyond the cell.", "structures found by": "Three supercells of different shapes each had 200 W sites. In each, 6 random W atoms were replaced by Ti. Each cell was shaken and relaxed on the learned potential PET-MAD, and PBEsol then relaxed its atoms and its cell. The disorder is frozen in, and wasn't annealed. We didn't calculate whether the crystal would hold so much, or would hold it in this form, so a real film may instead have other defects, clusters or a second phase.", "our tests": "We compared about 680 of our results with about 3 defects for each 100 sites, in PBEsol, with the dilute limit by another method and program, which they needn't match exactly. In hosts with ample carriers, about 530 defects with no spin gave a median of 0.99 times that limit, with four fifths between 0.78 and 1.22 times, and all between 0.3 and 2.5. Another 70 weak scatterers, whose limit is under 5 µΩ·cm, gave 0.8 to 2.3 times, and 34 that were run with spin 0.2 to 1.9. In semimetals and other hosts with few carriers, 46 gave 0.1 to 3.3 times. That leaves out the cases that we call unresolved and ten whose guests lay in another place, and no larger amount was compared. The functionals share these errors, so their spread is no bound on them.", "lab check": "This method narrowly passed its lab check on crystals. r²SCAN (or PBEsol, for three with moments) was off by a factor of 1.32 on average, where our limit for passing is 1.35, against the measured residual resistivities of 21 crystals with 2 to 26% of vacancies or solutes. It gave 0.6 to 1.3 times the measured value, but 3.5 times for one nitride whose perfect crystal is unstable. It put in the right order all ten pairs that differ only in amount, and whose measured values differ by over 20%. None had interstitials or exchanged atoms, and none was of NiAl, TiN, Ru, Mo, Rh or Ir.", "doubts": ["Spin–orbit coupling, which these values lack, raised the resistivity of a lone defect of their sort by 56% in our other runs.", "Some of these results are doubtful; see the notes after them."], "results": {"r²SCAN": {"the residual resistivity, in µΩ·cm": 3.2, "the same from each cell alone, µΩ·cm": [3.2, 2.7, 3.6], "the same from η of 0.2 to 0.6 eV, µΩ·cm": 4.0, "the same for the perfect crystal, which should give zero, µΩ·cm": 0.1, "states at the Fermi level, per eV and atom": 0.39, "the perfect crystal's states there": 0.4}, "PBEsol": {"the residual resistivity, in µΩ·cm": 2.8, "the same from each cell alone, µΩ·cm": [2.8, 2.5, 3.2], "the same from η of 0.2 to 0.6 eV, µΩ·cm": 3.5, "the same for the perfect crystal, which should give zero, µΩ·cm": 0.1, "states at the Fermi level, per eV and atom": 0.42, "the perfect crystal's states there": 0.44}, "LDA": {"the residual resistivity, in µΩ·cm": 2.8, "the same from each cell alone, µΩ·cm": [2.8, 2.2, 3.5], "the same from η of 0.2 to 0.6 eV, µΩ·cm": 3.5, "the same for the perfect crystal, which should give zero, µΩ·cm": 0.1, "states at the Fermi level, per eV and atom": 0.42, "the perfect crystal's states there": 0.45}}, "the methods' range, as % of their mean": 14, "the resistivity over the number of defects for each 100 of all the sites, µΩ·cm": {"r²SCAN": 1.1, "PBEsol": 0.93, "LDA": 0.93}, "each element's rough share of the states at the Fermi level within the atoms' spheres, in r²SCAN, %": {"W": 97, "Ti": 3}, "the relaxed cells, in PBEsol": {"density, g/cm³": 19.3, "the perfect crystal's density, g/cm³": 19.7, "swelling over the perfect crystal with as many sites, % by volume (unsure by 0.5 points or more)": -0.2, "the largest principal strain of any cell against the perfect crystal, at equal volumes, % (unsure by up to 2 points)": 0.1, "rms move of the atoms from their sites, Å": 0.01, "shortest and typical distance from an atom of the first element to the nearest of the second, Å": {"Ti–Ti": [2.74, 5.35], "Ti–W": [2.72, 2.72], "W–W": [2.7, 2.71]}}, "the first cell": {"vectors, Å": [[-3.134, -6.279, -12.572], [3.133, -12.559, 6.287], [-14.141, -1.574, 4.727]], "atoms, Å": [["Ti", -7.85, -10.99, -4.71], ["Ti", -9.43, -15.7, 0.01], ["Ti", -4.72, -10.99, 1.58], ["Ti", -12.57, -6.29, 3.16], ["Ti", -9.43, -3.15, 3.16], ["Ti", -7.85, -1.56, 1.57], ["W", -9.43, -18.85, -3.13], ["W", -7.85, -17.28, -4.71], ["W", -6.28, -15.7, -6.28], ["W", -6.29, -18.83, -3.13], ["W", -4.71, -17.27, -4.71], ["W", -3.14, -15.7, -6.28], ["W", -1.57, -14.13, -7.86], ["W", -1.57, -17.27, -4.71], ["W", -14.14, -14.13, -4.7], ["W", -12.57, -12.56, -6.27], ["W", -14.14, -17.27, -1.56], ["W", -12.57, -15.7, -3.13], ["W", -11.0, -14.13, -4.71], ["W", -9.43, -12.56, -6.29], ["W", -7.85, -10.99, -7.85], ["W", -6.28, -9.42, -9.43], ["W", -4.7, -7.85, -11.0], ["W", -12.57, -18.85, 0.01], ["W", -11.0, -17.27, -1.57], ["W", -9.43, -15.7, -3.13], ["W", -7.85, -14.12, -4.71], ["W", -6.28, -12.56, -6.28], ["W", -4.71, -10.99, -7.86], ["W", -3.14, -9.42, -9.43], ["W", -7.85, -17.27, -1.57], ["W", -6.29, -15.7, -3.14], ["W", -4.71, -14.13, -4.71], ["W", -3.14, -12.56, -6.28], ["W", -1.57, -10.99, -7.86], ["W", -4.72, -17.27, -1.57], ["W", -3.15, -15.7, -3.14], ["W", -1.57, -14.13, -4.71], ["W", 0.0, -15.7, -3.14], ["W", -15.71, -9.42, -6.27], ["W", -14.14, -7.85, -7.84], ["W", -14.14, -10.99, -4.7], ["W", -12.57, -9.42, -6.28], ["W", -10.99, -7.85, -7.85], ["W", -14.14, -14.13, -1.56], ["W", -12.57, -12.56, -3.13], ["W", -10.99, -10.99, -4.7], ["W", -9.43, -9.42, -6.28], ["W", -7.85, -7.85, -7.85], ["W", -6.28, -6.28, -9.43], ["W", -12.56, -15.7, 0.01], ["W", -11.0, -14.13, -1.57], ["W", -9.43, -12.56, -3.13], ["W", -6.28, -9.42, -6.28], ["W", -4.71, -7.85, -7.85], ["W", -3.13, -6.28, -9.43], ["W", -11.0, -17.28, 1.58], ["W", -7.85, -14.13, -1.56], ["W", -6.28, -12.56, -3.13], ["W", -4.72, -10.99, -4.71], ["W", -3.14, -9.42, -6.28], ["W", -1.57, -7.85, -7.85], ["W", -7.86, -17.27, 1.58], ["W", -6.3, -15.7, 0.01], ["W", -4.71, -14.13, -1.57], ["W", -3.14, -12.56, -3.14], ["W", -1.57, -10.99, -4.71], ["W", -3.15, -15.7, 0.01], ["W", -1.58, -14.13, -1.57], ["W", 0.0, -12.56, -3.14], ["W", 0.0, -15.7, 0.0], ["W", -14.13, -7.86, -4.7], ["W", -12.56, -6.27, -6.27], ["W", -14.14, -10.99, -1.56], ["W", -12.57, -9.43, -3.13], ["W", -11.0, -7.85, -4.71], ["W", -9.42, -6.28, -6.28], ["W", -12.57, -12.56, 0.01], ["W", -11.0, -10.99, -1.56], ["W", -9.43, -9.42, -3.13], ["W", -7.85, -7.86, -4.71], ["W", -6.28, -6.28, -6.28], ["W", -4.71, -4.71, -7.86], ["W", -12.57, -15.7, 3.16], ["W", -11.0, -14.13, 1.58], ["W", -9.43, -12.57, 0.01], ["W", -7.86, -10.99, -1.57], ["W", -6.28, -9.42, -3.14], ["W", -4.71, -7.85, -4.71], ["W", -3.14, -6.28, -6.28], ["W", -9.43, -15.7, 3.15], ["W", -7.86, -14.13, 1.58], ["W", -6.29, -12.56, 0.01], ["W", -4.71, -10.99, -1.56], ["W", -3.14, -9.42, -3.14], ["W", -1.57, -7.85, -4.71], ["W", -6.29, -15.7, 3.15], ["W", -4.71, -14.12, 1.57], ["W", -3.14, -12.56, 0.0], ["W", -1.57, -10.99, -1.57], ["W", -14.14, -11.0, 1.59], ["W", -1.57, -14.13, 1.57], ["W", 0.0, -12.56, 0.0], ["W", 1.57, -14.13, 1.58], ["W", -15.7, -6.28, -3.14], ["W", -14.14, -7.85, -1.56], ["W", -12.57, -6.28, -3.13], ["W", -12.57, -9.42, 0.01], ["W", -10.99, -7.85, -1.57], ["W", -9.43, -6.28, -3.14], ["W", -7.85, -4.71, -4.71], ["W", -12.57, -12.57, 3.15], ["W", -11.0, -10.99, 1.58], ["W", -9.43, -9.42, 0.01], ["W", -7.85, -7.85, -1.56], ["W", -6.29, -6.28, -3.14], ["W", -4.71, -4.71, -4.71], ["W", -11.0, -14.13, 4.73], ["W", -9.43, -12.56, 3.16], ["W", -7.85, -10.99, 1.58], ["W", -6.29, -9.42, 0.01], ["W", -4.72, -7.85, -1.57], ["W", -3.14, -6.28, -3.14], ["W", -1.57, -4.71, -4.72], ["W", -9.44, -15.7, 6.3], ["W", -7.86, -14.13, 4.72], ["W", -6.29, -12.57, 3.15], ["W", -3.14, -9.42, 0.0], ["W", -1.58, -7.86, -1.57], ["W", -4.72, -14.13, 4.73], ["W", -3.15, -12.56, 3.15], ["W", -1.58, -10.99, 1.58], ["W", 0.0, -9.42, 0.0], ["W", -1.58, -14.13, 4.71], ["W", 0.0, -12.56, 3.15], ["W", -12.57, -12.57, 6.3], ["W", -14.13, -4.71, -1.56], ["W", -14.14, -7.86, 1.58], ["W", -12.56, -6.28, 0.02], ["W", -10.99, -4.71, -1.56], ["W", -12.57, -9.42, 3.15], ["W", -10.99, -7.86, 1.58], ["W", -9.43, -6.29, 0.01], ["W", -7.86, -4.71, -1.57], ["W", -6.28, -3.14, -3.14], ["W", -11.0, -11.0, 4.72], ["W", -9.43, -9.42, 3.15], ["W", -7.85, -7.85, 1.58], ["W", -6.29, -6.28, 0.01], ["W", -4.72, -4.71, -1.56], ["W", -3.14, -3.14, -3.14], ["W", -11.01, -14.13, 7.87], ["W", -9.43, -12.56, 6.3], ["W", -7.86, -10.99, 4.73], ["W", -6.29, -9.42, 3.15], ["W", -4.71, -7.86, 1.57], ["W", -3.15, -6.28, 0.0], ["W", -1.56, -4.71, -1.57], ["W", -7.86, -14.13, 7.86], ["W", -6.29, -12.56, 6.29], ["W", -4.72, -10.99, 4.71], ["W", -3.14, -9.42, 3.15], ["W", -1.57, -7.85, 1.57], ["W", 0.0, -6.28, 0.0], ["W", -3.15, -12.56, 6.29], ["W", -1.58, -10.99, 4.72], ["W", 0.0, -9.42, 3.14], ["W", -0.01, -12.56, 6.29], ["W", 1.56, -10.99, 4.72], ["W", -14.15, -4.71, 1.58], ["W", -11.0, -4.71, 1.58], ["W", -9.43, -3.15, 0.01], ["W", -12.57, -9.42, 6.3], ["W", -10.99, -7.86, 4.73], ["W", -9.44, -6.28, 3.15], ["W", -7.85, -4.71, 1.58], ["W", -6.28, -3.14, 0.0], ["W", -11.0, -10.99, 7.87], ["W", -9.43, -9.42, 6.29], ["W", -7.85, -7.86, 4.72], ["W", -6.29, -6.28, 3.15], ["W", -4.71, -4.71, 1.58], ["W", -3.14, -3.14, 0.0], ["W", -1.57, -1.57, -1.57], ["W", -9.44, -12.56, 9.44], ["W", -7.86, -10.99, 7.87], ["W", -6.29, -9.42, 6.3], ["W", -4.72, -7.85, 4.72], ["W", -3.15, -6.28, 3.15], ["W", -1.57, -4.71, 1.57], ["W", -0.01, -3.14, 0.0], ["W", -1.58, -7.85, 4.72], ["W", -0.01, -6.28, 3.15], ["W", -12.56, -3.15, 3.16], ["W", -12.57, -6.28, 6.29], ["W", -11.0, -4.71, 4.73], ["W", -7.85, -4.72, 4.73], ["W", -6.29, -3.14, 3.15], ["W", -4.72, -1.57, 1.57], ["W", -11.01, -14.13, 11.01]]}, "notes_on_the_results": {"doubts": ["In r²SCAN, PBEsol and LDA a higher range of η moves the value by over 20%."]}, "run_times": ["relaxations with the learned potential PET-MAD, and not DFT, 4 runs (200 atoms): 12 to 32 s each on 4 vCPUs (AMD EPYC, Intel Xeon).", "PBEsol relaxation, in VASP, 4 runs (200 atoms): 775 to 1,460 s each on 32 vCPUs (AMD EPYC, Intel Xeon).", "r²SCAN single point with optical matrix elements, in VASP, 6 runs (200 atoms): 2,029 to 2,983 s each on 32 vCPUs (AMD EPYC, Intel Xeon).", "PBEsol single point with optical matrix elements, in VASP, 6 runs (200 atoms): 1,320 to 2,741 s each on 32 vCPUs (AMD EPYC, Intel Xeon).", "LDA single point with optical matrix elements, in VASP, 6 runs (200 atoms): 1,051 to 2,403 s each on 32 vCPUs (AMD EPYC, Intel Xeon)."]}